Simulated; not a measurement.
{"formula": "Ac4GaCl5", "space_group": "Immm", "property": "relaxed structure and formation energy", "method": {"name": "r²SCAN+rVV10", "program": "our DFT code", "known_error": "On compounds with a large volume per atom in our tests, it missed measured formation enthalpies by 0.06 eV per atom and volumes by 1.7% on average."}, "notes": ["The values with spin–orbit coupling rest on a further run, with no atom moved. All the others leave it out. In our tests on six compounds, our DFT code and VASP differed by 0.01 eV per atom on average in the coupling's effect on the formation energy.", "The hull is built from a list of measured and predicted phases of these elements, in the same method. Most of those were relaxed by a learned potential and then loosely by DFT, which in a few left the potential's cell as it was.", "The states at the Fermi level are averaged over about 0.1 eV.", "A label such as Ac1 counts that element's sites, in the structure's order.", "The formation energy is relative to α-Ga, fcc Ac and Cl₂ molecules.", "Our list of phases has no other structure of this formula, so none was compared.", "Actinium has no stable isotope, so this crystal is radioactive."], "structure": {"cell": {"a": 4.561, "b": 8.374, "c": 17.281}, "sites": [["Ga", "2a", 0, 0, 0], ["Ac", "4h", 0, 0.257, 0.5], ["Ac", "4i", 0, 0, 0.1747], ["Cl", "2d", 0.5, 0, 0.5], ["Cl", "8l", 0, 0.2463, 0.3228]], "relaxed_in": "r²SCAN+rVV10", "before_relaxation": {"source": "a guess, made by putting other elements into a known structure and scaling its cell", "space_group": "C2/m", "cell": {"a": 19.393, "b": 4.279, "c": 8.906, "beta": 102.46}, "sites": [["Ac", "4i", 0.1472, 0, 0.0748], ["Ac", "4i", 0.4998, 0, 0.786], ["Ga", "2a", 0, 0, 0], ["Cl", "2c", 0, 0, 0.5], ["Cl", "4i", 0.3269, 0, 0.1704], ["Cl", "4i", 0.3331, 0, 0.6626]]}}, "values": {"formation_energy_eV_per_atom": -1.994, "energy_above_hull_meV_per_atom": 114, "cohesive_energy_eV_per_atom": 4.49, "band_gap_eV": 0.0, "states_at_fermi_level_per_eV_per_atom": 0.42, "unenhanced_sommerfeld_coefficient_mJ_per_K2_per_mol_of_atoms": 0.98, "density_g_per_cm3": 5.81, "volume_Å3_per_atom": 33.01, "magnetic_order": "none", "formation_energy_with_spin_orbit_eV_per_atom": -1.982, "band_gap_with_spin_orbit_eV": 0.0, "states_at_fermi_level_with_spin_orbit_per_eV_per_atom": 0.42, "dimensions_of_bonding": 3, "is_polar": false, "nearest_neighbours_Å": {"Ga–Ac": 3.02, "Ac–Cl": 3.06}, "neighbours": {"Ga": "6 Ac (2 at 3.02 and 4 at 3.06 Å) [octahedron, angles 83 to 97°]", "Ac1": "2 Ga at 3.06 Å, 4 Cl (2 at 3.06 and 2 at 3.14 Å) and 1 Ac at 4.07 Å", "Ac2": "1 Ga at 3.02 Å and 6 Cl (4 at 3.12 and 2 at 3.29 Å)", "Cl1": "4 Ac at 3.14 Å", "Cl2": "4 Ac (1 at 3.06, 2 at 3.12 and 1 at 3.29 Å)"}, "lowest_mixture_of_other_formulas": [{"formula": "AcCl3", "space_group": "P6_3/m", "share_of_atoms": 0.56, "formation_energy_eV_per_atom": -2.962, "structure_is_from": "the Materials Project"}, {"formula": "Ac10Ga5Cl4", "space_group": "I4/mcm", "share_of_atoms": 0.38, "formation_energy_eV_per_atom": -1.178, "structure_is_by_analogy": true}, {"formula": "Ac", "space_group": "P6_3/mmc", "share_of_atoms": 0.06, "formation_energy_eV_per_atom": -0.018, "lies_below_the_elements_reference": true, "structure_is_from": "the Materials Project"}], "energy_above_that_mixture_meV_per_atom": 114}, "notes_on_the_results": {"notes": ["DFT reaches this structure both by itself and after a learned potential has taken the relaxation's first steps. No distortion of lower symmetry was looked for, except any that an order of spins or orbitals brings, so the crystal may be unstable against one.", "The crystal's relaxation began in space group C2/m with 10 atoms in the primitive cell, and ended within 0.03 Å of the higher symmetry of space group Immm.", "Through its 4 Cl, Ac1 shares an edge with 1 Ac, and corners with 10 Ac (Ac–Cl–Ac 88 to 180°). Through its 6 Cl, Ac2 shares edges with 6 Ac, and corners with 6 Ac (Ac–Cl–Ac 88 to 143°). That count leaves out Ga.", "No lower state came from starting with parallel or opposed spins."]}, "run_times": {"relaxation_and_ground_state": ["The learned potential PET-MAD, first guess at the structure, which DFT may not use (10 atoms): 16 s on 4 vCPUs (AMD EPYC).", "Our DFT code, r²SCAN+rVV10 single point, 4 runs (10 atoms): from 65 s (60 k-points, light settings) to 6.8 min (36 k-points, spin-polarised) on 4 vCPUs (Intel Xeon), summing to 14 min.", "Our DFT code, r²SCAN+rVV10 single point, 8 runs (spin-polarised, light settings): from 10 s (10 atoms, 60 k-points) to 2.0 min (20 atoms, 40 k-points) on 16 vCPUs, summing to 5.7 min.", "Our DFT code, r²SCAN+rVV10 relaxation, 6 runs (10 atoms): from 51 s (135 k-points, 8 steps) to 9.8 min (60 k-points, spin-polarised, 17 steps) on 16 vCPUs, summing to 33 min.", "Our DFT code, r²SCAN+rVV10 single point with band energies (10 atoms, 135 k-points, bands at 136 k-points): 42 s on 16 vCPUs (Intel Xeon).", "Our DFT code, r²SCAN+rVV10 single point with density of states (10 atoms, 80 k-points, 640-point k-mesh for the density of states): 35 s on 16 vCPUs (Intel Xeon).", "Our DFT code, r²SCAN+rVV10+SOC single point with density of states (10 atoms, 80 k-points, 640-point k-mesh for the density of states): 1.9 min on 16 vCPUs (AMD EPYC).", "Together these used 12 vCPU-hours."]}}